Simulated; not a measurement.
{"material": "amorphous SiO₂/largely crystalline HfO₂ with an oxide layer of 75% Lu and 25% Zr", "family": "dipole layers between amorphous silica and largely crystalline hafnia", "design": {"dopant": "Lu", "codopant": "Zr", "share": 25}, "added_cations_1e14_per_cm2": {"Lu": 5.44, "Zr": 1.81}, "method": "Learned potentials made this structure. NEP89 quenched the two films, and PET-MAD relaxed them, and then, with every mass set to 25 u, melted the middle of the stack at 5000 K, held it at 3200 K for 4.5 ps, cooled it to 1400 K in 9 ps and then to 100 K, and relaxed it. r²SCAN at 500 eV (PAW, Γ point, dipole correction) then relaxed it for up to 12 steps, towards 0.12 eV/Å. Atoms tagged 0 stayed where the potentials put them, and those tagged 2 moved as one body. The undoped stacks' and crystalline oxides' values were calculated beforehand in the DFT code, with the same PAW files. A threshold shift is the vacuum step of a blank, which is the same stack with a layer of HfO₂, less this stack's.", "check_against_measurements": "This method missed its check: for six elements, differences between mean shifts were 0.32 V off, where 0.25 was allowed and predicting no change gives 0.44. That supports a large change's direction, and not its size. The other quantities are unchecked. No measured shift was compared for Lu. No measured shift was compared for Zr.", "limits": "There is no silicon channel, gate metal or fixed charge, and the layer was put at the interface by hand. The potentials have no explicit long-range electrostatics. PET-MAD's energies favour large dipoles more than r²SCAN's do, so it probably exaggerates differences between layers. The slab's free faces can set its gap. The melt's height is fixed by an assumed volume for each oxide, which the added thickness mostly repeats.", "note": "This is one small glass. Its step scatters from glass to glass by 0.6 to 1.2 V, depending on the layer, so only the mean of many is a prediction. A state's shares are as the DFT code divides it among the atoms, and another division would give other shares.", "zero_of_the_shifts": "The blank only adds HfO₂ to HfO₂, which should shift nothing, yet its vacuum step lies 0.26 ± 0.05 V from that of the stack with no layer, for an unknown cause. So the zero of these shifts is unsure by about that much, and those from the blank were mostly more negative than the measured ones. This layer's mean shift is negative from the blank and positive from the stack with no layer, so the calculation doesn't show which way it moves a threshold.", "threshold_shift_of_all_cells_V": {"mean": -0.255, "standard_error": 0.071, "cells": 127, "mean_from_the_stack_with_no_layer": 0.009}, "r2SCAN": {"vacuum_step_hafnia_less_silica_eV": -1.778, "slab_gap_eV": 4.08, "highest_filled_state_shares": {"Si": 0.04, "O": 0.96, "Hf": 0.0, "Lu": 0.0, "Zr": 0.0}, "lowest_empty_state_shares": {"Si": 0.0, "O": 0.39, "Hf": 0.27, "Lu": 0.0, "Zr": 0.34}, "threshold_shift_V": 0.234, "largest_force_left_eV_per_angstrom": 0.119, "dopants": {"Lu": {"effective_coordination_number": 5.37, "oxygen_bond_angstrom": 2.24, "share_of_its_oxygens_on_Si": 0.42, "share_of_its_oxygens_on_Hf": 0.65}, "Zr": {"effective_coordination_number": 4.36, "oxygen_bond_angstrom": 2.04, "share_of_its_oxygens_on_Si": 0.44, "share_of_its_oxygens_on_Hf": 0.56}}, "Si_O_Si_bridges": 42, "oxygens_on_one_Si": 13, "O_O_bonds": 0}, "structure_from_the_learned_potentials": {"cell_angstrom": [10.5, 10.5, 29.0], "elements": "Si O Si Si Si O O O O Si O O Si O O O O O Si O O Si O O Si Si O Si O Si O O O O Si O O Si O Si O O O Si Si O Si Si Si O Si O O O Si O O O O O O O O Si O O O O O Si O O Hf O Hf O O O O O O Hf O O O Hf Hf O Hf O O Hf Hf Hf O O Hf O Hf O O Hf Hf Hf O Hf O O O Hf O O Hf Hf Hf O O O O O O Hf O O Hf O O O O O O O O O O Hf O O Hf Hf O O O O O O O O Lu O O Zr Lu Zr O O O Lu Lu O Lu Lu O O O", "tags": "000010011100010000011100110110011101101110000110110000111001101111001000221212122212212122222111211121122122221122122121122111222221111112111111111111111111111111111", "positions_angstrom": [[8.664, 9.329, 6.194], [10.185, 8.838, 6.133], [7.684, 6.596, 6.047], [7.259, 2.282, 8.473], [5.534, 9.328, 11.587], [2.057, 10.131, 6.115], [5.978, 1.662, 7.679], [4.36, 3.701, 9.944], [3.387, 5.686, 11.679], [1.89, 1.786, 9.014], [9.453, 3.037, 5.2], [3.985, 9.291, 7.59], [4.941, 5.082, 6.22], [0.729, 0.641, 9.104], [10.035, 4.465, 7.449], [1.264, 8.725, 8.179], [8.048, 9.364, 7.714], [1.68, 3.224, 8.246], [7.469, 8.053, 8.514], [1.746, 5.235, 14.945], [3.689, 7.376, 9.674], [0.55, 8.421, 12.16], [6.226, 5.941, 5.704], [8.746, 0.332, 5.584], [5.476, 4.6, 9.231], [4.407, 6.637, 10.948], [8.416, 2.32, 7.358], [8.337, 1.63, 11.187], [2.251, 2.082, 10.535], [5.539, 1.998, 6.133], [4.389, 0.881, 5.863], [9.581, 9.286, 9.65], [9.422, 8.146, 11.982], [7.68, 1.378, 9.712], [3.386, 0.126, 6.904], [2.407, 0.712, 14.123], [0.547, 4.743, 9.975], [2.026, 5.938, 6.068], [7.128, 9.256, 11.894], [1.698, 6.819, 14.356], [6.863, 3.789, 8.986], [6.88, 1.986, 5.211], [7.811, 8.13, 5.446], [4.512, 8.522, 8.891], [0.859, 4.606, 8.363], [9.043, 0.23, 11.548], [0.875, 0.227, 14.317], [1.22, 8.806, 6.557], [10.263, 4.175, 11.36], [5.754, 5.803, 10.388], [9.922, 4.499, 5.82], [8.8, 5.603, 5.425], [1.813, 5.718, 7.668], [5.887, 7.891, 8.373], [8.586, 9.233, 10.975], [9.471, 2.781, 11.076], [5.094, 7.748, 11.959], [4.932, 5.23, 7.824], [3.539, 5.602, 5.602], [1.293, 8.892, 10.791], [0.604, 9.698, 13.123], [0.9, 5.006, 5.304], [4.99, 9.586, 10.08], [0.628, 9.551, 9.424], [7.764, 7.923, 10.1], [9.288, 5.414, 16.196], [4.967, 3.49, 5.909], [1.839, 7.519, 5.814], [9.164, 5.228, 11.849], [8.409, 1.913, 5.786], [7.998, 6.759, 7.662], [3.024, 1.074, 8.148], [6.201, 5.403, 22.274], [7.312, 3.653, 21.984], [7.364, 9.422, 18.283], [10.034, 0.15, 21.786], [0.735, 1.814, 20.144], [7.643, 1.904, 23.798], [0.529, 3.73, 17.44], [4.834, 1.9, 23.75], [10.033, 3.646, 21.782], [3.536, 0.15, 23.373], [5.12, 2.811, 17.659], [2.064, 0.149, 21.981], [7.314, 0.155, 21.984], [4.145, 1.213, 16.793], [0.949, 1.9, 22.263], [7.159, 7.614, 17.488], [0.951, 8.9, 22.265], [2.392, 8.901, 23.795], [2.392, 1.903, 23.789], [8.788, 3.65, 23.371], [0.951, 5.399, 22.264], [7.007, 2.255, 18.184], [6.8, 3.948, 19.195], [8.017, 2.658, 16.5], [6.202, 8.904, 22.272], [2.985, 7.747, 14.561], [9.899, 7.186, 19.7], [7.087, 1.91, 12.164], [4.785, 0.153, 21.79], [6.664, 5.913, 18.523], [4.589, 10.327, 19.727], [8.788, 0.152, 23.372], [7.645, 5.401, 23.8], [1.677, 2.45, 18.45], [10.086, 1.901, 23.742], [4.835, 5.402, 23.748], [2.063, 7.15, 21.982], [6.198, 1.903, 22.273], [0.548, 7.329, 15.413], [2.543, 2.336, 16.427], [3.537, 7.149, 23.374], [3.534, 3.65, 23.373], [10.164, 0.086, 19.705], [10.031, 7.149, 21.782], [4.835, 8.9, 23.745], [5.824, 0.292, 17.968], [2.392, 5.4, 23.794], [5.758, 1.778, 20.134], [0.637, 0.438, 17.962], [8.791, 7.151, 23.373], [7.645, 8.907, 23.799], [8.491, 0.884, 18.641], [4.701, 3.512, 19.58], [1.07, 5.952, 20.038], [4.784, 7.151, 21.789], [10.086, 5.398, 23.739], [4.784, 3.65, 21.79], [2.064, 3.652, 21.977], [10.087, 8.896, 23.741], [4.911, 10.379, 12.633], [3.41, 8.676, 19.387], [8.377, 9.69, 16.481], [2.825, 3.892, 19.194], [7.587, 4.552, 15.39], [10.295, 7.352, 17.729], [7.313, 7.154, 21.989], [5.538, 2.032, 13.384], [0.685, 5.609, 16.827], [3.418, 9.843, 16.507], [8.832, 8.978, 19.556], [1.032, 3.868, 12.385], [6.412, 5.151, 16.737], [3.344, 1.165, 18.8], [7.74, 6.413, 14.276], [6.145, 9.082, 20.01], [8.301, 6.085, 19.571], [1.852, 2.998, 14.436], [0.069, 1.645, 14.535], [6.365, 3.588, 14.173], [2.944, 3.719, 11.392], [7.74, 6.628, 12.145], [2.963, 6.734, 19.591], [1.141, 7.075, 12.831], [0.776, 8.905, 20.112], [2.337, 6.724, 17.718], [1.649, 8.866, 17.19], [3.83, 9.666, 14.382], [3.716, 2.943, 13.068], [9.555, 0.947, 16.483], [8.832, 7.576, 15.893], [0.522, 9.927, 15.665], [5.125, 0.972, 15.04], [4.848, 5.667, 19.495]]}, "structure_after_r2SCAN": {"cell_angstrom": [10.5, 10.5, 29.0], "elements": "Si O Si Si Si O O O O Si O O Si O O O O O Si O O Si O O Si Si O Si O Si O O O O Si O O Si O Si O O O Si Si O Si Si Si O Si O O O Si O O O O O O O O Si O O O O O Si O O Hf O Hf O O O O O O Hf O O O Hf Hf O Hf O O Hf Hf Hf O O Hf O Hf O O Hf Hf Hf O Hf O O O Hf O O Hf Hf Hf O O O O O O Hf O O Hf O O O O O O O O O O Hf O O Hf Hf O O O O O O O O Lu O O Zr Lu Zr O O O Lu Lu O Lu Lu O O O", "tags": "000010011100010000011100110110011101101110000110110000111001101111001000221212122212212122222111211121122122221122122121122111222221111112111111111111111111111111111", "positions_angstrom": [[8.664, 9.329, 6.194], [10.185, 8.838, 6.133], [7.684, 6.596, 6.047], [7.259, 2.282, 8.473], [5.52, 9.42, 11.551], [2.057, 10.131, 6.115], [5.978, 1.662, 7.679], [4.38, 3.721, 9.936], [3.474, 5.738, 11.714], [1.896, 1.8, 9.006], [9.453, 3.037, 5.2], [3.985, 9.291, 7.59], [4.941, 5.082, 6.22], [0.692, 0.716, 8.992], [10.035, 4.465, 7.449], [1.264, 8.725, 8.179], [8.048, 9.364, 7.714], [1.68, 3.224, 8.246], [7.469, 8.053, 8.514], [1.76, 5.56, 14.902], [3.71, 7.372, 9.686], [0.569, 8.637, 12.13], [6.226, 5.941, 5.704], [8.746, 0.332, 5.584], [5.503, 4.612, 9.216], [4.486, 6.664, 10.941], [8.416, 2.32, 7.358], [8.356, 1.748, 11.194], [2.238, 2.104, 10.534], [5.539, 1.998, 6.133], [4.389, 0.881, 5.863], [9.565, 9.421, 9.607], [9.443, 8.338, 11.966], [7.652, 1.417, 9.75], [3.386, 0.126, 6.904], [2.389, 0.975, 14.153], [0.577, 4.814, 9.964], [2.026, 5.938, 6.068], [7.127, 9.502, 11.736], [1.718, 7.095, 14.228], [6.881, 3.8, 8.959], [6.88, 1.986, 5.211], [7.811, 8.13, 5.446], [4.512, 8.522, 8.891], [0.859, 4.606, 8.363], [9.114, 0.378, 11.554], [0.863, 0.46, 14.318], [1.22, 8.806, 6.557], [10.237, 4.305, 11.334], [5.805, 5.812, 10.352], [9.922, 4.499, 5.82], [8.8, 5.603, 5.425], [1.813, 5.718, 7.668], [5.887, 7.891, 8.373], [8.609, 9.401, 10.941], [9.457, 2.922, 11.001], [5.264, 7.778, 11.881], [4.932, 5.23, 7.824], [3.539, 5.602, 5.602], [1.294, 9.115, 10.761], [0.639, 9.862, 13.165], [0.9, 5.006, 5.304], [4.931, 9.627, 10.054], [0.616, 9.642, 9.365], [7.815, 7.975, 10.09], [9.147, 6.04, 16.33], [4.967, 3.49, 5.909], [1.839, 7.519, 5.814], [9.158, 5.365, 11.834], [8.409, 1.913, 5.786], [7.998, 6.759, 7.662], [3.024, 1.074, 8.148], [6.119, 6.1, 22.13], [7.23, 4.35, 21.839], [7.296, 10.017, 18.157], [9.952, 0.848, 21.642], [0.65, 2.492, 20.013], [7.561, 2.601, 23.653], [0.473, 4.291, 17.294], [4.752, 2.597, 23.605], [9.951, 4.343, 21.637], [3.454, 0.847, 23.228], [5.017, 3.37, 17.525], [1.982, 0.846, 21.836], [7.232, 0.852, 21.84], [4.089, 1.718, 16.67], [0.867, 2.597, 22.118], [7.107, 8.221, 17.341], [0.869, 9.597, 22.121], [2.31, 9.598, 23.651], [2.309, 2.6, 23.644], [8.706, 4.347, 23.226], [0.868, 6.096, 22.119], [6.93, 2.857, 17.992], [6.786, 4.541, 18.997], [7.985, 3.225, 16.328], [6.119, 9.601, 22.128], [2.999, 8.032, 14.426], [9.837, 7.842, 19.548], [7.149, 2.085, 12.212], [4.703, 0.85, 21.645], [6.671, 6.506, 18.331], [4.534, 10.97, 19.607], [8.706, 0.85, 23.228], [7.563, 6.098, 23.655], [1.633, 3.071, 18.317], [10.004, 2.598, 23.598], [4.753, 6.099, 23.604], [1.981, 7.847, 21.837], [6.116, 2.6, 22.128], [0.45, 7.592, 15.142], [2.486, 2.826, 16.324], [3.455, 7.846, 23.229], [3.452, 4.347, 23.228], [10.037, 0.793, 19.577], [9.949, 7.846, 21.638], [4.752, 9.597, 23.601], [5.756, 0.893, 17.86], [2.31, 6.097, 23.65], [5.672, 2.433, 19.994], [0.534, 1.125, 17.848], [8.708, 7.848, 23.229], [7.562, 9.604, 23.655], [8.385, 1.496, 18.51], [4.688, 4.179, 19.422], [1.011, 6.612, 19.925], [4.701, 7.848, 21.644], [10.004, 6.096, 23.594], [4.701, 4.348, 21.646], [1.982, 4.349, 21.833], [10.004, 9.593, 23.597], [4.882, 10.403, 12.633], [3.331, 9.283, 19.274], [8.277, 10.299, 16.353], [2.8, 4.514, 19.065], [7.582, 5.149, 15.305], [10.311, 8.035, 17.588], [7.231, 7.851, 21.845], [5.604, 2.512, 13.361], [0.641, 6.185, 16.722], [3.407, 10.315, 16.52], [8.76, 9.614, 19.439], [1.002, 4.021, 12.354], [6.302, 5.709, 16.567], [3.225, 1.69, 18.659], [7.797, 6.907, 14.196], [6.075, 9.724, 19.902], [8.278, 6.709, 19.433], [1.83, 3.31, 14.33], [0.053, 1.904, 14.42], [6.43, 4.127, 13.982], [2.896, 3.822, 11.289], [7.729, 6.801, 12.061], [2.946, 7.316, 19.488], [1.217, 7.266, 12.677], [0.718, 9.629, 19.897], [2.286, 7.328, 17.651], [1.644, 9.587, 17.51], [3.837, 9.938, 14.42], [3.692, 3.177, 13.009], [9.492, 1.501, 16.327], [8.907, 8.215, 15.755], [0.454, 10.235, 15.704], [5.164, 1.456, 14.973], [4.874, 6.309, 19.36]]}, "run_times": ["melt and quench of 2 cells with the learned potential PET-MAD, 64 runs (165 atoms): 2,137 to 4,841 s each on 4 vCPUs (AMD EPYC, Intel Xeon).", "r²SCAN relaxation, 127 runs (165 atoms): 140 to 736 s each on 16 vCPUs (AMD EPYC, Intel Xeon).", "HSE06 single point, 4 runs (165 atoms): 404 to 910 s each on 16 vCPUs (AMD EPYC, Intel Xeon)."]}